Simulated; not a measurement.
{"formula": "Rb5CuP2", "space_group": "R-3m", "property": "Bader charges", "method": {"name": "r²SCAN+rVV10, with Bader's analysis of the density", "program": "our DFT code", "known_error": "In our tests on over 100 crystals, our DFT code's and VASP's mean charges of an element differed by 0.01 e in the median, and by about 0.3 e at most, in perchlorates, where our DFT code's match a calculation with all the electrons."}, "notes": ["A Bader charge is not an oxidation state: in a salt it's usually smaller, and in an alloy it also counts how the atoms share the space.", "Our own script averages the atoms' charges, and gives any maximum of the density on a bond between two like atoms of a non-metal or metalloid to those atoms.", "The remaining notes are on the crystal's structure and ground state.", "The gap in r²SCAN+rVV10 is typically 20 to 30% too narrow, by our tests."], "structure": {"cell": {"a": 5.797, "c": 26.182}, "sites": [["Rb", "3a", 0, 0, 0], ["Rb", "6c", 0, 0, 0.1389], ["Rb", "6c", 0, 0, 0.2834], ["Cu", "3b", 0, 0, 0.5], ["P", "6c", 0, 0, 0.4154]], "relaxed_in": "r²SCAN+rVV10", "starting_structure": "a calculated one from the Alexandria database"}, "values": {"mean_charges_e": {"Rb": 0.7, "Cu": -0.2, "P": -1.64}, "mean_basin_volumes_Å3": {"Rb": 28.7, "Cu": 22.5, "P": 44.1}}, "ground_state": {"method": "r²SCAN+rVV10", "program": "our DFT code", "energy_above_hull_meV_per_atom": 0, "magnetic_order": "none"}, "run_times": {"this_property": ["Our DFT code, r²SCAN+rVV10 single point with Bader charges (8 atoms, 196 k-points): 23 s on 4 vCPUs (Intel Xeon)."]}}